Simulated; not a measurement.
{"formula": "La4MgAg3", "space_group": "Pmmm", "property": "relaxed structure and formation energy", "method": {"name": "r²SCAN", "program": "dft", "known_error": "On alloys and other crystals with few anions or none in our tests, it missed measured formation enthalpies by 0.05 eV per atom and volumes by 1.5% on average. Its competing phases and elements may have used any of our builds. Put on one zero, their energies agreed within 0.13 meV per atom in nine of ten, but about one magnetic run in fifty ended in another state."}, "notes": ["A learned potential took the relaxation's first steps, and DFT finished it. No distortion of lower symmetry was looked for, except any that an order of spins or orbitals brings, so the crystal may be unstable against one.", "The hull is built from a list of measured and predicted phases of these elements, in the same method. Most of those were relaxed by a learned potential and then loosely by DFT, which in a few left the potential's cell as it was.", "In our tests the cohesive energies of 22 transition metals missed by 0.4 eV per atom on average, and a compound carries its elements' errors in proportion.", "The states at the Fermi level are averaged over about 0.1 eV.", "A label such as La1 counts that element's sites, in the structure's order.", "The formation energy is relative to double hcp La, hcp Mg and fcc Ag.", "Our list of phases has no other structure of this formula, so none was compared."], "structure": {"cell": {"a": 3.908, "b": 5.416, "c": 10.809}, "sites": [["La", "1a", 0, 0, 0], ["La", "1c", 0, 0, 0.5], ["La", "2r", 0, 0.5, 0.2616], ["Mg", "1f", 0.5, 0.5, 0], ["Ag", "1h", 0.5, 0.5, 0.5], ["Ag", "2s", 0.5, 0, 0.2379]], "relaxed_in": "r²SCAN", "before_relaxation": {"source": "a calculated one from the Alexandria database", "space_group": "Pmmm", "cell": {"a": 3.878, "b": 5.439, "c": 10.878}, "sites": [["La", "1a", 0, 0, 0], ["La", "1c", 0, 0, 0.5], ["La", "2r", 0, 0.5, 0.2596], ["Mg", "1f", 0.5, 0.5, 0], ["Ag", "1h", 0.5, 0.5, 0.5], ["Ag", "2s", 0.5, 0, 0.2396]]}}, "values": {"formation_energy_eV_per_atom": -0.215, "energy_above_hull_meV_per_atom": 21, "cohesive_energy_eV_per_atom": 3.47, "band_gap_eV": 0.0, "states_at_fermi_level_per_eV_per_atom": 0.84, "unenhanced_sommerfeld_coefficient_mJ_per_K2_per_mol_of_atoms": 1.99, "density_g_per_cm3": 6.56, "volume_Å3_per_atom": 28.6, "magnetic_order": "none", "dimensions_of_bonding": 3, "is_polar": false, "nearest_neighbours_Å": {"La–Ag": 3.23, "La–Mg": 3.34}, "neighbours": {"La1": "4 Ag at 3.23 Å, 4 Mg at 3.34 Å and 6 La (2 at 3.91 and 4 at 3.92 Å)", "La2": "8 Ag (4 at 3.34 and 4 at 3.44 Å) and 6 La (4 at 3.74 and 2 at 3.91 Å)", "La3": "6 Ag (2 at 3.23 and 4 at 3.35 Å), 2 Mg at 3.44 Å and 6 La (2 at 3.74, 2 at 3.91 and 2 at 3.92 Å)", "Mg": "8 La (4 at 3.34 and 4 at 3.44 Å) and 4 Ag at 3.73 Å", "Ag1": "8 La (4 at 3.23 and 4 at 3.34 Å) [cube]", "Ag2": "8 La (2 at 3.23, 4 at 3.35 and 2 at 3.44 Å) and 2 Mg at 3.73 Å"}, "shortest_distances_of_other_pairs_Å": {"Mg–Mg": 3.91, "Ag–Ag": 3.91}, "lowest_mixture_of_other_formulas": [{"formula": "LaAg", "space_group": "Pnma", "share_of_atoms": 0.562, "formation_energy_eV_per_atom": -0.268, "structure_is_by_analogy": true}, {"formula": "LaMgAg", "space_group": "P-62m", "share_of_atoms": 0.281, "formation_energy_eV_per_atom": -0.268, "structure_is_from": "the Materials Project"}, {"formula": "La4Mg", "space_group": "I4/mmm", "share_of_atoms": 0.156, "formation_energy_eV_per_atom": -0.065, "structure_is_from": "the Materials Project"}], "energy_above_that_mixture_meV_per_atom": 21}, "notes_on_the_results": {"notes": ["The relaxed crystal is itself among the listed phases, one from Alexandria.", "No lower state came from starting with parallel or opposed spins."]}, "run_times": {"relaxation_and_ground_state": ["The learned potential PET-MAD, first guess at the structure, which DFT may not use (8 atoms): 11 s on 4 vCPUs (Intel Xeon).", "r²SCAN single point, 10 runs (8 atoms): from 10 s (140 k-points, light settings) to 26 s (140 k-points, spin-polarised, light settings) on 4 vCPUs (AMD EPYC), summing to 3.4 min.", "r²SCAN single point, 2 runs (16 atoms, 80 k-points, spin-polarised, light settings): 20 s each on 16 vCPUs (AMD EPYC).", "r²SCAN relaxation (8 atoms, 180 k-points, 5 steps): 11 s on 16 vCPUs (AMD EPYC).", "r²SCAN single point with band energies (8 atoms, 192 k-points, bands at 195 k-points): 14 s on 16 vCPUs (AMD EPYC).", "Together these used 32 vCPU-minutes."]}}